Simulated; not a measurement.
{"reaction": "Re(CO)4 → Re(CO)3 + CO", "what": "Loss of CO from tetracarbonylrhenium as a neutral molecule, in the gas", "ligands": {"CO": "carbonyl"}, "about": "Each species is calculated as one uncharged molecule in vacuum, in its lowest form found, whatever its form in a real solid, liquid or vapour. Molecules are chosen to fill series, and some have never been made.", "series": ["Loss of CO from M(CO)4 as a neutral molecule, in the gas"], "method": {"program": "The DFT code, in Gaussian basis sets, with all electrons and scalar relativity (X2C).", "structures": "Shapes, conformers and spins were searched with the learned potential OrbMol-v2. The lowest few of each spin were then relaxed in PBE0-D3(BJ), which also gave the harmonic vibrations. That used x2c-TZVPPall on C and H, and the energies' basis on other atoms.", "energies": "Single points on those structures, each with a search for lower electronic states, in x2c-TZVPPall (quadruple zeta from K on) with added diffuse functions, and with no counterpoise correction. Open shells are unrestricted, and so is a singlet where that lowers it. Each species has the spin that is lowest in ωB97M-V, which is the main method. ωB97M(2) is a double hybrid. Its second-order term can fail badly for a partly filled d shell, above all in the first row.", "CCSD(T)": "On restricted Hartree–Fock orbitals, in x2c-TZVPPall, plus MP2's change on going to x2c-QZVPPall with added diffuse functions. Hf to Hg instead have cc-pwCVTZ-PP and cc-pwCVQZ-PP, with core potentials. The valence is correlated, with any shells just under it, and the rest is frozen. It isn't extrapolated to a complete basis. Where CCSD(T)'s reference wasn't Hartree–Fock's lowest determinant, both runs of MP2 kept that reference, by maximum overlap. ", "thermal_terms": "An ideal gas at 1 bar, of rigid rotors with PBE0-D3(BJ)'s unscaled harmonic vibrations. The entropy of modes under about 100 cm⁻¹ is damped by Grimme's formula. Only one conformer counts, so entropies and free energies of floppy molecules are rough. All the methods share these terms, and the spin–orbit shift.", "charges_and_bond_orders": "Intrinsic charges and spin populations come from the DFT code's own form of intrinsic atomic orbitals, and bond orders are Wiberg–Mayer indices in similar orbitals.", "spin_orbit_coupling": "Its shift is that of self-consistent two-component PBE0, in a triple-zeta basis with spin–orbit core potentials on heavy atoms. A light degenerate radical has its first-order lowering instead, and a free F, Cl or Br atom has its hydride's shift plus that lowering (an atom's from the DFT code's built-in PBE atom)."}, "check_against_measurements": "This reaction counts as unchecked, as the check had too few cases like it. On 25 measured binding enthalpies of neutral ligands (mostly CO on transition metals, and amines and ethers on group 13), ωB97M-V is off by a mean of 13 kJ/mol (12%), and misses the marks that were set beforehand.", "check_of_the_search": "Of 139 random reactions that were searched again, with 2.5 times the effort and other random starts, 0 of 263 species and 2 of 32 saddles came out over 4 kJ/mol lower. The largest fall in a barrier was 41 kJ/mol (13%). The reaction enthalpies moved by a mean of 0.1 kJ/mol (0.04%). That leaves out 1 whose repeat hadn't ended.", "doubts": ["Some of these results are doubtful; see the notes after them."], "products_less_reactants": {"enthalpy_at_298_K_kJ_per_mol": {"ωB97M-V": 196.6, "PBE0-D3(BJ)": 217.0, "r²SCAN-D4": 221.7, "ωB97M(2)": 205.2, "CCSD(T)": 191.6}, "agreement": "The 5 values agree on its sign. They span 30 kJ/mol, or 15% of ωB97M-V's.", "its_parts_kJ_per_mol": {"ωB97M-V electronic energy": 206.3, "spin–orbit shift": -3.1, "PBE0-D3(BJ) zero-point energy": -9.1, "heating to 298 K": 2.5}, "PBE0-D3(BJ)_entropy_at_298_K_J_per_mol_K": 159, "ωB97M-V_Gibbs_energy_at_1_bar_kJ_per_mol": {"298 K": 149, "500 K": 115, "700 K": 82}, "D3(BJ)_dispersion's_part_of_PBE0's_value_kJ_per_mol": 7.3}, "the_broken_bond_in_PBE0-D3(BJ)": {"ligand": "CO", "distances_Å": {"Re–C": 1.987}, "bond_order": 0.9, "relaxed_force_constant_N_per_m": 260, "ligand's_intrinsic_charge_e": -0.1, "ligand's_Bader_charge_e": -0.26, "electronic_energy_to_part_the_unrelaxed_fragments_kJ_per_mol": 251, "their_relaxation_afterwards_kJ_per_mol": {"the rest": -23, "the ligand": -2}}, "ceilings_on_the_rate": {"method": "A rough ceiling, as no path was searched: the equilibrium constant, times the rate at which the two products would rejoin if every collision of hard spheres 5 Å across did so, and at most kT/h. A barrier to rejoining, a change of spin or the need to line up makes the real rate lower, perhaps by powers of ten. It's the forward rate alone, in the high-pressure limit, so a small molecule at a reactor's pressure can be far slower, and a surface far faster. The rates aren't checked against measurements, and an error of 10 kJ/mol changes one 8-fold at 300 °C. The methods share their entropies, whose error can be tenfold too, and isn't in the spread.", "200 °C": {"log10_of_the_rate_per_s": {"ωB97M-V": -3.4, "PBE0-D3(BJ)": -5.6, "r²SCAN-D4": -6.1, "ωB97M(2)": -4.3, "CCSD(T)": -2.8}, "spread_across_methods_in_powers_of_ten": 3.3, "in_ωB97M-V": {"set_by": "the products' parting", "ΔH_kJ_per_mol": 195, "log10_of_the_prefactor_of_exp(−ΔH/RT)_per_s": 18.2}}, "300 °C": {"log10_of_the_rate_per_s": {"ωB97M-V": 0.4, "PBE0-D3(BJ)": -1.4, "r²SCAN-D4": -1.9, "ωB97M(2)": -0.4, "CCSD(T)": 0.9}, "spread_across_methods_in_powers_of_ten": 2.7, "in_ωB97M-V": {"set_by": "the products' parting", "ΔH_kJ_per_mol": 195, "log10_of_the_prefactor_of_exp(−ΔH/RT)_per_s": 18.2}}, "400 °C": {"log10_of_the_rate_per_s": {"ωB97M-V": 3.1, "PBE0-D3(BJ)": 1.5, "r²SCAN-D4": 1.1, "ωB97M(2)": 2.4, "CCSD(T)": 3.5}, "spread_across_methods_in_powers_of_ten": 2.3, "in_ωB97M-V": {"set_by": "the products' parting", "ΔH_kJ_per_mol": 194, "log10_of_the_prefactor_of_exp(−ΔH/RT)_per_s": 18.1}}}, "species": [{"species": "Re(CO)4", "name": "tetracarbonylrhenium", "formula": "C4O4Re", "spin": "doublet", "⟨S²⟩_in_ωB97M-V": 0.76, "spins_tried": ["doublet", "quartet"], "starts_relaxed": {"by the learned potential": 22, "by DFT, until clearly higher": 4}, "in_PBE0-D3(BJ)": {"bonds_to_the_centre": [{"ligand": "CO", "count": 2, "distances_Å": {"Re–C": 1.887}, "bond_order": 1.24, "relaxed_force_constant_N_per_m": 345, "ligand's_intrinsic_charge_e": -0.1}, {"ligand": "CO", "count": 2, "distances_Å": {"Re–C": 1.987}, "bond_order": 0.9, "relaxed_force_constant_N_per_m": 260, "ligand's_intrinsic_charge_e": -0.1}], "angles_degrees": {"C–Re–C": [92, 99, 173]}, "centre's_charge_e": {"intrinsic": 0.41, "Bader": 1.09}, "centre's_intrinsic_spin_population": 0.39, "dipole_moment_D": 2.75, "highest_filled_level_eV": -5.78, "orbital_gap_eV": 2.11, "zero_point_energy_kJ_per_mol": 87.5, "entropy_at_298_K_J_per_mol_K": 411, "strongest_harmonic_infrared_bands_[cm⁻¹,km/mol]": [[412, 58], [464, 56], [2035, 1761], [2063, 766], [2074, 2115]], "atoms_Å": "Re 0.000 0.000 0.000; C 0.681 -1.755 0.124; O 1.170 -2.784 0.266; C 1.085 0.385 -1.620; O 1.693 0.609 -2.558; C 1.228 0.879 1.133; O 2.024 1.315 1.836; C -1.278 -0.312 1.489; O -2.024 -0.487 2.333"}}, {"species": "Re(CO)3", "name": "tricarbonylrhenium", "formula": "C3O3Re", "spin": "doublet", "⟨S²⟩_in_ωB97M-V": 0.763, "spins_tried": ["doublet", "quartet"], "starts_relaxed": {"by the learned potential": 34, "by DFT, until clearly higher": 11}, "in_PBE0-D3(BJ)": {"bonds_to_the_centre": [{"ligand": "CO", "count": 1, "distances_Å": {"Re–C": 1.853}, "bond_order": 1.44, "relaxed_force_constant_N_per_m": 468, "ligand's_intrinsic_charge_e": -0.05}, {"ligand": "CO", "count": 2, "distances_Å": {"Re–C": 1.886}, "bond_order": 1.29, "relaxed_force_constant_N_per_m": 359, "ligand's_intrinsic_charge_e": -0.15}], "angles_degrees": {"C–Re–C": [89, 104]}, "centre's_charge_e": {"intrinsic": 0.36, "Bader": 0.94}, "centre's_intrinsic_spin_population": 0.5, "dipole_moment_D": 4.36, "highest_filled_level_eV": -5.66, "orbital_gap_eV": 2.5, "zero_point_energy_kJ_per_mol": 64.9, "entropy_at_298_K_J_per_mol_K": 373, "strongest_harmonic_infrared_bands_[cm⁻¹,km/mol]": [[509, 97], [537, 16], [2006, 1848], [2015, 1203], [2106, 404]], "atoms_Å": "Re 0.000 0.000 0.000; C 0.186 -1.661 -0.799; O 0.304 -2.697 -1.290; C -1.761 0.093 -0.669; O -2.771 0.180 -1.216; C 1.045 0.747 -1.380; O 1.557 1.190 -2.313"}}, {"species": "CO", "name": "carbon monoxide", "formula": "CO", "smiles": "[C-]#[O+]", "spin": "singlet"}], "notes_on_the_results": {"doubts": ["The DFT code warned of Re(CO)4 in CCSD(T) (reference not lowest), so that method's value is less sure."]}, "run_times": ["search over shapes, conformers and spins, with the learned potential OrbMol-v2, 3 runs (2 to 9 atoms): 11 to 56 s each on 4 vCPUs (AMD EPYC, Intel Xeon).", "PBE0-D3(BJ) relaxations and vibrations, in the DFT code (9 atoms): 1,060 s on 8 vCPUs (AMD EPYC).", "single points in four functionals, with PBE0's charges and bond orders, in the DFT code (9 atoms): 243 s on 8 vCPUs (AMD EPYC).", "PBE0-D3(BJ) relaxations and vibrations, in the DFT code, 2 runs (2 to 7 atoms): 6 to 4,086 s each on 4 vCPUs (AMD EPYC).", "single points in four functionals, with PBE0's charges and bond orders, in the DFT code, 2 runs (2 to 7 atoms): 9 to 295 s each on 4 vCPUs (AMD EPYC).", "PBE0 single points without and with spin–orbit coupling, in the DFT code, 3 runs (2 to 9 atoms): 3 to 105 s each on 4 vCPUs (AMD EPYC).", "CCSD(T) in a triple-zeta basis, and MP2 in a quadruple-zeta one, in the DFT code, in which at least one calculation stopped for want of memory, 2 runs (9 atoms): 276 to 370 s each on 16 vCPUs (AMD EPYC).", "CCSD(T) in a triple-zeta basis, and MP2 in a quadruple-zeta one, in the DFT code, 2 runs (9 atoms): 1,477 to 1,804 s each on 32 vCPUs (AMD EPYC, Intel Xeon).", "CCSD(T) in a triple-zeta basis, and MP2 in a quadruple-zeta one, in the DFT code (7 atoms): 503 s on 16 vCPUs (AMD EPYC).", "CCSD(T) in a triple-zeta basis, and MP2 in a quadruple-zeta one, in the DFT code (2 atoms): 3 s on 4 vCPUs (AMD EPYC).", "PBE0-D3(BJ) single points of the two unrelaxed fragments, in the DFT code (7 atoms): 32 s on 4 vCPUs (AMD EPYC)."]}